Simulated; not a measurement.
{"formula": "MnNi7As2Te2", "space_group": "I4/mmm", "property": "relaxed structure and formation energy", "method": {"name": "r²SCAN", "program": "dft", "known_error": "On magnetic metals in our tests, it missed measured formation enthalpies by 0.08 eV per atom and volumes by 2% on average. Its competing phases and elements may have used any of our builds. Put on one zero, their energies agreed within 0.13 meV per atom in nine of ten, but about one magnetic run in fifty ended in another state."}, "notes": ["A learned potential took the relaxation's first steps, and DFT finished it. No distortion of lower symmetry was looked for, except any that an order of spins or orbitals brings, so the crystal may be unstable against one.", "The values with spin–orbit coupling rest on a further run, with no atom moved and the spins started along c. All the others leave it out.", "The hull is built from a list of measured and predicted phases of these elements, in the same method. Most of those were relaxed by a learned potential and then loosely by DFT, which in a few left the potential's cell as it was.", "In our tests the cohesive energies of 22 transition metals missed by 0.4 eV per atom on average, and a compound carries its elements' errors in proportion.", "The states at the Fermi level are averaged over about 0.1 eV.", "A label such as Ni1 counts that element's sites, in the structure's order.", "Our list of phases has no other structure of this formula, so none was compared.", "r²SCAN can give a metal moments that are too large, or that the real one lacks, and can choose the wrong order."], "structure": {"cell": {"a": 3.65, "c": 27.556}, "sites": [["Mn", "2a", 0, 0, 0], ["Ni", "2b", 0, 0, 0.5], ["Ni", "4e", 0, 0, 0.3009], ["Ni", "8g", 0, 0.5, 0.0635], ["As", "4e", 0, 0, 0.3855], ["Te", "4e", 0, 0, 0.2073]], "relaxed_in": "r²SCAN", "before_relaxation": {"source": "a calculated one from the Alexandria database", "space_group": "I4/mmm", "cell": {"a": 3.672, "c": 27.85}, "sites": [["Mn", "2a", 0, 0, 0], ["Ni", "2b", 0, 0, 0.5], ["Ni", "4e", 0, 0, 0.3012], ["Ni", "8g", 0, 0.5, 0.063], ["As", "4e", 0, 0, 0.3854], ["Te", "4e", 0, 0, 0.2082]]}}, "values": {"formation_energy_eV_per_atom": -0.182, "energy_above_hull_meV_per_atom": 81, "cohesive_energy_eV_per_atom": 4.02, "band_gap_eV": 0.0, "states_at_fermi_level_per_eV_per_atom": 0.47, "unenhanced_sommerfeld_coefficient_mJ_per_K2_per_mol_of_atoms": 1.1, "density_g_per_cm3": 7.88, "volume_Å3_per_atom": 15.3, "magnetic_order": "ferromagnetic", "kind_of_order_is_decided_in_this_method": true, "net_moment_μB_per_formula_unit": 4.28, "formation_energy_with_spin_orbit_eV_per_atom": -0.18, "band_gap_with_spin_orbit_eV": 0.0, "states_at_fermi_level_with_spin_orbit_per_eV_per_atom": 0.48, "dimensions_of_bonding": 3, "is_polar": false, "nearest_neighbours_Å": {"Ni–As": 2.3, "Mn–Ni": 2.53, "Ni–Ni": 2.53, "Ni–Te": 2.58}, "neighbours": {"Mn": "12 Ni (8 at 2.53 and 4 at 2.58 Å) [cuboctahedron]", "Ni1": "8 Ni at 2.53 Å and 4 Mn at 2.58 Å [cuboctahedron]", "Ni2": "1 As at 2.33 Å and 5 Te (1 at 2.58 and 4 at 2.59 Å) [NiAsTe₅ octahedron, angles 85 to 95°]", "Ni3": "2 As at 2.30 Å, 2 Mn at 2.53 Å and 6 Ni (2 at 2.53 and 4 at 2.58 Å)", "As": "5 Ni (4 at 2.30 and 1 at 2.33 Å)", "Te": "5 Ni (1 at 2.58 and 4 at 2.59 Å) [TeNi₅ square pyramid]"}, "shortest_distances_of_other_pairs_Å": {"Mn–Mn": 3.65}, "lowest_mixture_of_other_formulas": [{"formula": "Ni5AsTe2", "space_group": "I4/mmm", "share_of_atoms": 0.403, "formation_energy_eV_per_atom": -0.198, "structure_is_from": "Alexandria"}, {"formula": "Ni12As5", "space_group": "I4/m", "share_of_atoms": 0.395, "formation_energy_eV_per_atom": -0.224, "structure_is_by_analogy": true}, {"formula": "MnTe", "space_group": "P4/nmm", "share_of_atoms": 0.132, "formation_energy_eV_per_atom": -0.607, "structure_is_from": "our own calculations"}, {"formula": "MnNi3", "space_group": "Pm-3m", "share_of_atoms": 0.07, "formation_energy_eV_per_atom": -0.203, "structure_is_from": "the Materials Project"}], "energy_above_that_mixture_meV_per_atom": 81}, "notes_on_the_results": {"notes": ["Through its 1 As and 5 Te, Ni2 shares edges with 8 Ni, and corners with 8 Ni (Ni–As/Te–Ni 128 to 170°). Through its 2 As, Ni3 shares corners with 8 Ni (Ni–As–Ni 68 to 128°). That count leaves out Mn.", "The formation energy is relative to antiferromagnetic δ-Mn (lower in r²SCAN than its usual form), ferromagnetic fcc Ni, black As (not its usual form) and trigonal Te.", "The MnTe in the mixture lies 49 meV per atom below its usual form, which is in space group P6_3/mmc (COD 1537607)."]}, "run_times": {"relaxation_and_ground_state": ["The learned potential PET-OMat, first guess at the structure, which DFT may not use (12 atoms): 8 s on 4 vCPUs (AMD EPYC).", "r²SCAN single point, 3 runs (12 atoms, spin-polarised): from 14 s (49 k-points) to 14 s (256 k-points, light settings) on 4 vCPUs, summing to 42 s.", "r²SCAN single point, 8 runs (spin-polarised): from 8 s (12 atoms, 392 k-points, light settings) to 3.1 min (48 atoms, 144 k-points, light settings) on 16 vCPUs (Intel Xeon), summing to 7.5 min.", "r²SCAN relaxation (12 atoms, 200 k-points, spin-polarised, 5 steps): 25 s on 16 vCPUs (Intel Xeon).", "r²SCAN single point with band energies (12 atoms, 484 k-points, bands at 151 k-points, spin-polarised): 39 s on 16 vCPUs (Intel Xeon).", "r²SCAN single point with density of states (12 atoms, 144 k-points, 1,152-point k-mesh for the density of states, spin-polarised): 18 s on 16 vCPUs (Intel Xeon).", "r²SCAN+SOC single point with density of states (12 atoms, 144 k-points, 1,152-point k-mesh for the density of states): 2.3 min on 16 vCPUs (Intel Xeon).", "Together these used 3.0 vCPU-hours."]}}